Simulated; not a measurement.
{"material": "amorphous Hf₅₁Al₄₉ oxide", "nominal_atomic_percent": {"Al": 17.79, "Hf": 18.51, "O": 63.7}, "how_its_cells_were_made": "The learned potential PET-MAD-S 1.6 cooled 6 melts of about 101 atoms (starting temperature 4100 to 4500 K) at 91 to 98 K/ps, with its pressure corrected to DFT's, to 45% of their starting temperature, and then to 300 K in a few ps. VASP, in r²SCAN+rVV10 without spin, then relaxed each glass's atoms and volume at 0 K. Springs kept the hot anions from pairing. So fast a quench leaves more disorder than a real glass has, and the composition may really crystallise or unmix.", "cell": "Number 6 of 6. One cell's values scatter about the glass's.", "atoms_in_the_cell": {"Al": 18, "Hf": 18, "O": 63}, "structure": {"method": "A learned potential's quench, last relaxed in r²SCAN+rVV10 by our DFT code.", "cubic_cell_side_angstrom": 10.321, "positions_angstrom": {"Al": [[3.08, 9.54, 6.18], [2.49, 1.71, 9.92], [3.38, 3.02, 2.2], [4.63, 0.95, 3.97], [6.14, 7.66, 8.35], [8.55, 6.61, 9.18], [5.37, 6.56, 0.4], [3.65, 7.33, 2.76], [5.47, 3.29, 5.83], [8.75, 0.11, 4.44], [6.68, 4.83, 8.09], [4.81, 3.55, 10.14], [1.9, 5.5, 3.38], [5.78, 8.87, 5.25], [4.94, 1.14, 7.89], [9.95, 3.88, 9.01], [0.8, 9.02, 4.35], [9.66, 6.52, 4.86]], "Hf": [[2.18, 9.87, 1.74], [1.19, 2.07, 4.01], [6.63, 5.88, 3.74], [7.62, 1.84, 9.21], [9.61, 1.36, 1.4], [10.07, 8.93, 9.41], [5.51, 9.97, 0.8], [1.24, 6.52, 7.13], [2.76, 3.33, 7.29], [8.84, 3.63, 5.81], [8.56, 8.2, 1.89], [9.29, 4.65, 2.02], [4.26, 6.05, 5.96], [6.83, 2.37, 2.58], [2.94, 8.79, 9.03], [7.69, 9.83, 7.13], [2.12, 5.33, 10.3], [0.36, 1.01, 7.03]], "O": [[5.74, 2.26, 4.36], [2.44, 5.13, 6.29], [7.71, 3.71, 1.41], [5.26, 4.74, 4.73], [0.13, 4.84, 0.36], [4.02, 8.82, 1.82], [4.28, 5.24, 10.11], [5.9, 8.84, 7.0], [10.05, 7.16, 8.28], [7.84, 8.27, 8.53], [7.39, 1.21, 0.77], [1.63, 1.85, 8.39], [9.4, 8.82, 3.68], [9.41, 9.91, 6.09], [10.3, 2.95, 2.63], [7.91, 4.01, 3.93], [0.6, 7.6, 5.48], [1.63, 10.25, 5.47], [1.52, 8.72, 0.21], [5.02, 3.09, 1.56], [9.48, 2.72, 7.56], [4.88, 8.05, 9.64], [1.29, 4.48, 8.47], [2.68, 3.31, 0.58], [7.16, 9.88, 5.03], [0.66, 0.34, 3.1], [9.07, 0.29, 8.54], [7.04, 3.84, 6.59], [5.91, 0.47, 9.29], [8.32, 1.06, 3.03], [9.65, 1.81, 5.1], [4.58, 4.32, 7.16], [9.32, 7.32, 0.29], [10.01, 5.21, 6.06], [8.06, 6.28, 2.32], [6.78, 8.55, 1.27], [4.27, 2.02, 6.4], [1.19, 9.52, 8.09], [5.2, 6.42, 2.15], [5.56, 0.61, 2.52], [7.95, 6.69, 4.96], [6.75, 6.28, 9.63], [2.34, 6.81, 8.95], [5.4, 7.35, 4.59], [3.45, 0.19, 0.08], [9.4, 2.53, 10.07], [8.54, 4.95, 8.55], [2.43, 6.15, 1.78], [2.37, 3.79, 3.4], [3.06, 7.82, 6.74], [2.01, 8.47, 3.2], [1.23, 1.13, 0.74], [6.36, 3.47, 9.25], [9.46, 9.74, 0.88], [3.14, 6.39, 4.2], [3.71, 10.17, 7.7], [5.94, 6.29, 7.28], [3.11, 1.42, 3.07], [6.78, 1.29, 7.28], [4.33, 9.84, 4.93], [4.0, 2.4, 9.0], [1.54, 2.53, 5.93], [0.15, 5.74, 3.45]]}}, "density": {"method": "The volume that VASP's r²SCAN+rVV10 gave after the learned potential's quench.", "known_error": "It was 4% from the measured density (root mean square) in 45 oxide glasses and dense films.", "g_per_cm3": 7.11}, "thermal_conductivity": {"method": "Calculated by the harmonic theory of Allen and Feldman, in r²SCAN+rVV10 without spin, by our plane-wave PAW DFT code. That relaxed the cell's atoms again at its volume, to 0.003 eV/Å, and found its force constants by perturbation theory, at 500 eV and Γ. They were interpolated to 4×4×4 wavevectors, with the long-ranged forces of the Born charges. A mode's diffusivity sums its couplings to the others by the heat flux, and we gave that sum's delta function a Gaussian's standard deviation of 1.3 meV, which is four spacings of the lower half of the modes. The modes have Bose–Einstein statistics, and the structure is frozen at every temperature. Anharmonicity, the long free paths of sound waves, any electrons' heat and a film's interfaces are left out.", "known_error": "It usually reads low, and it failed its check on films. For about 55 bulk oxide glasses at room temperature, it gave a median 0.8 of the measured value, and 0.65 to 1.1 for eight in ten. About a quarter of those were measured as diffusivities, which we multiplied by our own heat capacities. For 19 oxide and nitride films the median was 0.8 too, but that range was 0.5 to 1.6, and it predicted the changes between one laboratory's films no better than assuming none. In–Zn and In–Ga–Zn oxides read 0.45 to 0.75, and no oxide of Hf or Zr could be checked. Other temperatures are nearly unchecked, and the cold values can be much lower still, as Si₃N₄'s was at 100 K.", "at_300_k_w_per_m_k": 0.941, "along_x_y_and_z_at_300_k_w_per_m_k": [1.01, 0.916, 0.903], "by_temperature_w_per_m_k": {"100 K": 0.397, "150 K": 0.588, "200 K": 0.741, "250 K": 0.856, "300 K": 0.941, "400 K": 1.05, "500 K": 1.12, "600 K": 1.15}}, "dielectric_response": {"method": "Perturbation theory in r²SCAN+rVV10 by our DFT code, on a shifted 2×2×2 mesh, with the ions' part from the harmonic modes at Γ. One soft mode can dominate that part in a cell.", "known_error": "These weren't themselves checked against measurements. In 356 oxide cells both constants were a median 2% above those of a method in VASP, whose static constant erred by about 25% against measured oxides. That one was 1.6 to 1.8 times too high for five of nine films with much La or Zr, and only 0.4 to 0.6 of the four highest measured constants, those of Nb₂O₅, SrTa₂O₆, LaLuO₃ and a bismuth borate.", "electronic_dielectric_constant": 3.79, "static_dielectric_constant": 15.5, "mean_born_charges_e": {"Al": 3.01, "Hf": 4.74, "O": -2.21}}, "run_times": ["r²SCAN+rVV10 relaxation, perturbation theory with a field and Allen–Feldman sums in our DFT code (99 atoms): 659 s on 16 vCPUs (AMD EPYC)."]}